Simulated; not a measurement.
{"formula": "ZrF4", "space_group": "P2_1/c", "property": "point defect", "of": {"defect": "O on F's site", "site": ["F", "4e", 0.0053, 0.0399, 0.7086]}, "method": {"name": "DD-RSH-CAM supercell at one k-point, with the atoms held where r²SCAN left them after a search in PBEsol, and corrected for its size", "program": "VASP 6.6.1, with our DFT code for the band gap and the permittivities, and pydefect 0.10.1 for the correction", "known_error": "Four deep acceptors' levels were 0.4 to 1.2 eV deeper than measured."}, "notes": ["Only the nearest neighbours are listed, so longer bonds may be left out.", "The remaining notes are on the crystal's structure and ground state.", "The measured crystal that matches it was made under high pressure, and may be only metastable at normal pressure.", "The gap of a halide in r²SCAN is typically 25 to 35% too narrow, by our tests."], "caution": "Some of these results are doubtful; see the notes after them.", "structure": {"cell": {"a": 5.589, "b": 5.602, "c": 7.98, "beta": 105.91}, "sites": [["Zr", "4e", 0.2117, 0.1666, 0.1698], ["F", "4e", 0.0053, 0.0399, 0.7086], ["F", "4e", 0.1414, 0.6578, 0.5213], ["F", "4e", 0.3131, 0.2405, 0.4522], ["F", "4e", 0.4827, 0.0423, 0.7348]], "relaxed_in": "r²SCAN", "starting_structure": "a measured one from the Crystallography Open Database"}, "values": {"host_band_gap_eV": 11.18, "stable_charges": [2, 1, 0, -1], "transition_levels": [{"charges": "+2/+1", "above_valence_band_eV": 3.2, "below_conduction_band_eV": 7.99}, {"charges": "+1/0", "above_valence_band_eV": 3.87, "below_conduction_band_eV": 7.32}, {"charges": "0/-1", "above_valence_band_eV": 6.29, "below_conduction_band_eV": 4.89}]}, "ground_state": {"method": "r²SCAN", "program": "our DFT code", "energy_above_hull_meV_per_atom": 0, "magnetic_order": "none"}, "notes_on_the_results": {"notes": ["Charges from +3 to −1 were calculated, in a supercell of 80 atoms whose images lie 10.1 Å apart. There, at one mean-value k-point, away from Γ, VASP relaxed 17 defect structures with PBEsol, and then, with r²SCAN, the best at each charge that the defect held. A relaxation stops, often at its first step in the second functional, once it is predicted to gain under 4 meV more in the first or 8 meV in the second, and that gain is counted. One that runs out of steps may have up to 50 meV left. The size correction (after Kumagai and Oba) uses a static permittivity of 8.7 to 12.4 by axis. Of three sites it is on the one that is lowest at a charge of −1, by 0.09 and 0.41 eV in PBEsol. Its other charges were started only there, and on another site its levels may differ. Of the four sites that F has, only three were calculated.", "VASP then ran DD-RSH-CAM on five of the defect's structures and on the perfect cell, with the atoms held. Those are the states that were stable in r²SCAN or might become so, and the hybrid hasn't tested any other charge. The valence-band top is the perfect cell's highest level, moved by r²SCAN's step from its k-point to the true top, and the gap of 11.2 eV is DD-RSH-CAM's by our DFT code. DD-RSH-CAM's share of exact exchange falls from 100% at short range to 37% at long range, which is the inverse of the crystal's electronic permittivity, and is half way between at 0.3 Å. Where a band edge is made of d levels whose shell isn't full, DD-RSH-CAM's gap can be far too wide: by 1 to 3 eV in the monoxides from MnO to NiO (Liu et al., 2020, J. Phys.: Condens. Matter 32, 015502). In our tests it is 0.7 eV too wide in TiO₂, whose shell is empty, and in LiCoO₂, whose cobalt has no moment, it is 6.5 eV where HSE06 gives 4.2.", "As the Fermi level rises through the gap, the defect's charge goes from +2 to +1, then 0, then −1. (+2/+1) lies 3.20 eV above the valence-band top and 7.99 eV below the conduction-band bottom. (+1/0) lies 3.87 eV above the valence-band top and 7.32 eV below the conduction-band bottom. (0/−1) lies 6.29 eV above the valence-band top and 4.89 eV below the conduction-band bottom.", "Counting from the valence-band top, the study from r²SCAN's energies, in HSE06's gap of 7.8 eV, has (+2/+1) at 1.02 eV; (+1/0) at 1.94 eV; (0/−1) at 3.53 eV. That puts (+2/+1) 6.82 eV, (+1/0) 5.90 eV and (0/−1) 4.31 eV below HSE06's conduction-band bottom.", "At a charge of −1, it has 2 Zr at 1.94 Å and 3 F at 2.51 to 2.62 Å, where F had 2 Zr at 2.09 Å and 3 F at 2.45 to 2.53 Å. At a charge of 0, with one unpaired electron and 88% of the atoms' spin on one O, it has 2 Zr at 2.11 Å and 3 F at 2.39 to 2.49 Å, where F had 2 Zr at 2.09 Å and 3 F at 2.45 to 2.53 Å. At a charge of +1, it has 3 F at 1.49 to 2.56 Å and 2 Zr at 2.16 to 2.26 Å, where F had 2 Zr at 2.09 Å and 3 F at 2.45 to 2.53 Å, and one F atom has moved 1.1 Å towards the defect's site. At a charge of +2, with one unpaired electron and 93% of the atoms' spin on one O, it has 3 F at 1.41 to 2.49 Å, where F had 2 Zr at 2.09 Å and 3 F at 2.45 to 2.53 Å (of which 2 Zr are now 2.38 to 2.46 Å away), and one F atom has moved 1.2 Å towards the defect's site.", "At a charge of +2, DD-RSH-CAM leaves a force of 3.1 eV/Å, net of any in the perfect cell, on an atom, so that state might gain up to some tenths of an eV by relaxing.", "In the study in r²SCAN, the last hole at a charge of +2 and +1 is bound hardly more deeply, if at all, than one that traps itself in the perfect crystal, which gains 2.01 eV with its self-interaction avoided. So it may belong or pass to the host, and those charges may not be stable."]}, "run_times": {"this_property": ["Our DFT code, r²SCAN DFPT permittivity and Born charges with their ground state (20 atoms, 40 k-points, further k-points of its own for the field's response): 12 s on 16 vCPUs (AMD EPYC).", "Our DFT code, RPA@r²SCAN dielectric matrix at one q-point with its ground state (20 atoms, 2 k-points, 1,002 empty bands, 150 eV screening cutoff): 19 s on 16 vCPUs (AMD EPYC).", "Our DFT code, DD-RSH-CAM single point (20 atoms, 24 k-points): 44 s on 16 vCPUs (AMD EPYC).", "Our DFT code, DD-RSH-CAM's screened stand-in single point with band energies (20 atoms, 24 k-points, bands at 4 k-points): 97 s on 16 vCPUs (AMD EPYC).", "Our DFT code, r²SCAN single point (20 atoms, 40 k-points): 8 s on 4 vCPUs (AMD EPYC).", "Our DFT code, HSE06 single point with band energies (20 atoms, 24 k-points, bands at 4 k-points): 82 s on 16 vCPUs (AMD EPYC).", "Our DFT code, r²SCAN single point with band energies (20 atoms, 90 k-points, bands at 4 k-points): 16 s on 4 vCPUs (AMD EPYC).", "Our DFT code, r²SCAN DFPT Γ-point phonons, permittivity and Born charges with their ground state (20 atoms, 40 k-points, further k-points of its own for the field's response): 41 s on 16 vCPUs (AMD EPYC).", "pydefect, finite-size charge corrections, 22 runs: 2 to 3 s each on 4 vCPUs (AMD EPYC), summing to 54 s.", "Its runs, timed or not, include those on the perfect crystal, and the semilocal search for the defect's structures."]}}